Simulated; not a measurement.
{"formula": "EuInGe2O7", "space_group": "C2", "property": "electric field gradients and quadrupole couplings", "method": {"name": "r²SCAN", "program": "dft", "known_error": "In our tests on 74 crystals, none a known magnet or with a U, 83 quadrupole couplings lay typically 10% from the measured ones, but small ones can be far off, and in four salts with nearly degenerate d orbitals Fe's Mössbauer splittings were mostly 1.6 to 3 times too large."}, "notes": ["The gradients are for atoms at rest. Vzz is the tensor's principal value of largest size. A coupling is the size of eQVzz/h, for the isotope's tabulated quadrupole moment Q (Stone, IAEA, INDC(NDS)-0833, 2021). A site's number counts its element's sites in the structure's order.", "Spin–orbit coupling is left out, which can move the gradients at and beside Eu and In. In our tests it moved some heavy elements' by next to nothing, and Bi's in Bi₂Se₃ by over half.", "The gradients are those of the magnetic state, whose order, uneven filling of the orbitals or slight distortion can give a site a gradient or an asymmetry that the structure's symmetry forbids. Where it makes a site's atoms differ, the largest is given. An NQR line leaves out the hyperfine field of that order, which would split it.", "The remaining notes are on the crystal's structure and ground state.", "r²SCAN puts Eu's filled 4f levels too high, which narrows the gap of a compound of divalent Eu or closes it, and its volume can be 5% too small. It also binds trivalent Eu too weakly, by about 0.6 eV for each Eu atom beyond its usual error, in our test against measurement.", "Beside the open 4f shell of trivalent Ce, Eu or Yb, the gap in r²SCAN usually opens at the 4f levels, and was 4 to 8 times too narrow in our tests on five oxides.", "r²SCAN can choose the wrong magnetic order, or give one to a crystal that really has none."], "caution": "Some of these results are doubtful; see the notes after them.", "structure": {"cell": {"a": 6.975, "b": 9.017, "c": 4.871, "beta": 101.04}, "sites": [["Eu", "2a", 0, 0, 0], ["In", "2a", 0, 0.6079, 0], ["Ge", "4c", 0.2241, 0.2913, 0.4143], ["O", "2b", 0, 0.2329, 0.5], ["O", "4c", 0.1083, 0.7996, 0.2713], ["O", "4c", 0.2149, 0.4552, 0.2208], ["O", "4c", 0.2385, 0.6375, 0.7894]], "relaxed_in": "r²SCAN", "starting_structure": "a calculated one from the Alexandria database"}, "values": {"sites": {"Eu": {"Vzz_1e21_V_per_m2": null}, "In": {"Vzz_1e21_V_per_m2": -7.15, "asymmetry": 0.43, "Vzz_axis": "at 19° to its shortest bond (to O)", "isotope": "115In", "quadrupole_coupling_size_MHz": 133, "highest_NQR_line_MHz": 21.9}, "Ge": {"Vzz_1e21_V_per_m2": 6.34, "asymmetry": 0.36, "isotope": "73Ge", "quadrupole_coupling_size_MHz": 30.0, "highest_NQR_line_MHz": 4.95}, "O1": {"Vzz_1e21_V_per_m2": 11.3, "asymmetry": 0.41, "isotope": "17O", "quadrupole_coupling_size_MHz": 7.01, "highest_NQR_line_MHz": 2.04}, "O2": {"Vzz_1e21_V_per_m2": 9.14, "asymmetry": 0.48, "isotope": "17O", "quadrupole_coupling_size_MHz": 5.66, "highest_NQR_line_MHz": 1.63}, "O3": {"Vzz_1e21_V_per_m2": 10.1, "asymmetry": 0.63, "isotope": "17O", "quadrupole_coupling_size_MHz": 6.26, "highest_NQR_line_MHz": 1.76}, "O4": {"Vzz_1e21_V_per_m2": 8.82, "asymmetry": 0.43, "isotope": "17O", "quadrupole_coupling_size_MHz": 5.46, "highest_NQR_line_MHz": 1.58}}}, "ground_state": {"method": "r²SCAN", "program": "dft", "energy_above_hull_meV_per_atom": 19, "magnetic_order": "ferromagnetic", "kind_of_order_is_decided_in_this_method": false}, "notes_on_the_results": {"notes": ["In 10²¹ V/m², Vzz comes out as +22.3 (asymmetry 0.94) at Eu. That isn't given as a value, since the f shell isn't half full, and this calculation can't be relied on for which of its orbitals are filled.", "By Löwdin's projections, In's p orbital along the axis of Vzz holds 0.39 electrons, and the two across it 0.37 each on average. These counts move charge from anions to cations, so they compare only between sites with like neighbours, and to about 0.03 electron. In our tests an imbalance of under 0.2 electron followed the gradient poorly.", "Where the asymmetry is near 1, Vzz's sign and axis say little.", "The remaining notes are on the crystal's structure and ground state.", "Its Eu has a moment of about 6 μB, which marks it as trivalent, or nearly so. The real trivalent ion has no moment in its ground state, since its orbital moment, which is left out here, cancels its spin. r²SCAN also puts its one empty majority-spin 4f level at or just above the Fermi level, which closes any real gap or makes it far too narrow.", "The magnetic order is undecided, since the lowest states are too close to rank with confidence.", "The gap depends on the order: in r²SCAN and on the same k-points, another state, with opposed spins and no net moment, has a gap that is 0.10 eV wider."]}, "run_times": {"this_property": ["r²SCAN single point with electric field gradients (11 atoms, 288 k-points, spin-polarised): 81 s on 16 vCPUs (Intel Xeon).", "r²SCAN single point (11 atoms, 288 k-points, spin-polarised): 82 s on 16 vCPUs (Intel Xeon).", "Together these used 43 vCPU-minutes."]}}